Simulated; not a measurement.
{"formula": "Y2Cu3ZnGe4", "space_group": "P-4m2", "property": "Bader charges", "method": {"name": "r²SCAN, with Bader's analysis of the density", "program": "our DFT code", "known_error": "In our tests on over 100 crystals, our DFT code's and VASP's mean charges of an element differed by 0.01 e in the median, and by about 0.3 e at most, in perchlorates, where our DFT code's match a calculation with all the electrons."}, "notes": ["Sites are numbered by element in the order of the structure's list, and are given only where an element's atoms differ by 0.05 e or more.", "A Bader charge is not an oxidation state: in a salt it's usually smaller, and in an alloy it also counts how the atoms share the space.", "Our own script averages the atoms' charges, and gives any maximum of the density on a bond between two like atoms of a non-metal or metalloid to those atoms.", "Electrons between the atoms, as in an electride, count as an atom's unless the density has a maximum there."], "values": {"mean_charges_e": {"Y": 1.73, "Cu": -0.34, "Zn": 0.13, "Ge": -0.64}, "charges_of_unlike_sites_e": {"Cu1": -0.18, "Cu2": -0.41, "Ge1": -0.37, "Ge2": -0.36, "Ge3": -0.92}, "mean_basin_volumes_Å3": {"Y": 15.8, "Cu": 14.9, "Zn": 14.4, "Ge": 20.0}}, "structure": {"cell": {"a": 4.046, "c": 10.431}, "sites": [["Y", "2g", 0, 0.5, 0.2501], ["Cu", "1a", 0, 0, 0], ["Cu", "2g", 0, 0.5, 0.6347], ["Zn", "1b", 0.5, 0.5, 0], ["Ge", "1c", 0.5, 0.5, 0.5], ["Ge", "1d", 0, 0, 0.5], ["Ge", "2g", 0, 0.5, 0.859]], "relaxed_in": "r²SCAN", "starting_structure": "a calculated one from the Alexandria database"}, "ground_state": {"method": "r²SCAN", "program": "our DFT code", "energy_above_hull_meV_per_atom": 35, "magnetic_order": "none"}, "run_times": {"this_property": ["Our DFT code, r²SCAN single point with Bader charges (10 atoms, 486 k-points): 49 s on 4 vCPUs (AMD EPYC)."]}}